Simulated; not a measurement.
{"formula": "LaRh2SbP", "space_group": "P4/nmm", "property": "relaxed structure and formation energy", "method": {"name": "r²SCAN", "program": "dft", "known_error": "On compounds other than oxides and halides in our tests, it missed measured formation enthalpies by 0.06 eV per atom and volumes by 1.6% on average. Its competing phases and elements may have used one too. Put on one zero, their energies agreed within 0.13 meV per atom in nine of ten, but about one magnetic run in fifty ended in another state."}, "notes": ["A learned potential took the relaxation's first steps, and DFT finished it. No distortion of lower symmetry was looked for, except any that an order of spins or orbitals brings, so the crystal may be unstable against one.", "The values with spin–orbit coupling rest on a further run, with no atom moved. All the others leave it out.", "The hull is built from a list of measured and predicted phases of these elements, in the same method. Most of those were relaxed by a learned potential and then loosely by DFT, which in a few left the potential's cell as it was.", "In our tests the cohesive energies of 22 transition metals missed by 0.4 eV per atom on average, and a compound carries its elements' errors in proportion.", "The states at the Fermi level are averaged over about 0.1 eV.", "A label such as Rh1 counts that element's sites, in the structure's order.", "Our list of phases has no other structure of this formula, so none was compared."], "structure": {"origin_choice": 2, "cell": {"a": 4.38, "c": 10.115}, "sites": [["La", "2c", 0.25, 0.25, 0.2753], ["Rh", "2a", 0.75, 0.25, 0], ["Rh", "2c", 0.25, 0.25, 0.5921], ["Sb", "2c", 0.25, 0.25, 0.8556], ["P", "2b", 0.75, 0.25, 0.5]], "relaxed_in": "r²SCAN", "before_relaxation": {"source": "a calculated one from the Open Quantum Materials Database", "space_group": "P4/nmm", "origin_choice": 2, "cell": {"a": 4.392, "c": 10.17}, "sites": [["La", "2c", 0.25, 0.25, 0.2754], ["Rh", "2a", 0.75, 0.25, 0], ["Rh", "2c", 0.25, 0.25, 0.5929], ["Sb", "2c", 0.25, 0.25, 0.8546], ["P", "2b", 0.75, 0.25, 0.5]]}}, "values": {"formation_energy_eV_per_atom": -1.13, "energy_above_hull_meV_per_atom": 0, "cohesive_energy_eV_per_atom": 5.28, "band_gap_eV": 0.0, "states_at_fermi_level_per_eV_per_atom": 0.44, "unenhanced_sommerfeld_coefficient_mJ_per_K2_per_mol_of_atoms": 1.04, "density_g_per_cm3": 8.51, "volume_Å3_per_atom": 19.41, "magnetic_order": "none", "formation_energy_with_spin_orbit_eV_per_atom": -1.127, "band_gap_with_spin_orbit_eV": 0.0, "states_at_fermi_level_with_spin_orbit_per_eV_per_atom": 0.44, "dimensions_of_bonding": 3, "is_polar": false, "nearest_neighbours_Å": {"Rh–P": 2.38, "Rh–Sb": 2.63, "La–P": 3.16}, "neighbours": {"La": "4 P at 3.16 Å, 9 Rh (1 at 3.20, 4 at 3.38 and 4 at 3.54 Å) and 4 Sb at 3.37 Å", "Rh1": "4 Sb at 2.63 Å, 4 Rh at 3.10 Å and 4 La at 3.54 Å", "Rh2": "4 P at 2.38 Å, 1 Sb at 2.67 Å and 5 La (1 at 3.20 and 4 at 3.38 Å)", "Sb": "5 Rh (4 at 2.63 and 1 at 2.67 Å) and 4 La at 3.37 Å", "P": "4 Rh at 2.38 Å and 4 La at 3.16 Å [PRh₄La₄ triangular dodecahedron]"}, "lowest_mixture_of_other_formulas": [{"formula": "Rh2P", "space_group": "Fm-3m", "share_of_atoms": 0.6, "formation_energy_eV_per_atom": -0.844, "structure_is_from": "the Materials Project"}, {"formula": "LaSb", "space_group": "Fm-3m", "share_of_atoms": 0.4, "formation_energy_eV_per_atom": -1.534, "structure_is_from": "the Materials Project"}], "energy_above_that_mixture_meV_per_atom": -10}, "notes_on_the_results": {"notes": ["Through its 4 P, La shares a face with 1 Rh, edges with 4 La and 4 Rh, and corners with 4 La (La–P–La 88°) and 4 Rh. Through its 4 P, Rh2 shares a face with 1 La, edges with 4 La and 4 Rh, and corners with 4 La and 4 Rh (Rh–P–Rh 134°). That count leaves out Sb.", "The formation energy is relative to double hcp La, fcc Rh, rhombohedral Sb and black P (measured enthalpies usually start from red P or else from white P, which lies higher).", "No lower state came from starting with parallel or opposed spins. The first, coarse run had moments, which died in the relaxation."]}, "run_times": {"relaxation_and_ground_state": ["The learned potential PET-MAD, first guess at the structure, which DFT may not use (10 atoms): 13 s on 4 vCPUs (AMD EPYC).", "r²SCAN single point, 9 runs (10 atoms): from 6 s (196 k-points, light settings) to 21 s (192 k-points, spin-polarised, light settings) on 4 vCPUs (AMD EPYC), summing to 2.2 min.", "r²SCAN single point, 3 runs (20 atoms, spin-polarised, light settings): from 18 s (98 k-points) to 23 s (96 k-points) on 16 vCPUs (AMD EPYC), summing to 60 s.", "r²SCAN relaxation, 3 runs (10 atoms): from 17 s (486 k-points, 5 steps) to 22 s (196 k-points, spin-polarised, 6 steps) on 16 vCPUs (AMD EPYC), summing to 57 s.", "r²SCAN single point with band energies (10 atoms, 256 k-points, bands at 126 k-points): 15 s on 16 vCPUs (AMD EPYC).", "r²SCAN single point with density of states (10 atoms, 147 k-points, 1,176-point k-mesh for the density of states): 9 s on 16 vCPUs (AMD EPYC).", "r²SCAN+SOC single point with density of states (10 atoms, 147 k-points, 1,176-point k-mesh for the density of states): 35 s on 16 vCPUs (AMD EPYC).", "Together these used 57 vCPU-minutes."]}}